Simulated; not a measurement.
{"formula": "Hf2ZrPtAu2Al3", "space_group": "Amm2", "property": "surface energy and work function", "of": {"face": "(0 1 0)", "terminations": ["Au, with Hf at 0.44 Å beneath it as cut", "Al, with ZrPtAl at 1.42 Å beneath it as cut"]}, "method": {"name": "r²SCAN on a slab", "program": "dft", "known_error": "In our r²SCAN tests, work functions were 0.2 eV too low on average and up to 0.7 (37 faces of 16 crystals), and five elements' mean surface energies within 21% of measurement; compounds' are untested."}, "notes": ["The surface stress is rough: in our test on one face of a metal, it went from 0.8 to 1.9 N/m with the mesh and the thickness.", "The cut breaks 21.8 Hf–Al (3.10 to 3.18 Å), 10.9 Au–Al (2.60 to 2.61 Å), 7.3 Hf–Zr (3.51 to 3.54 Å), 7.3 Zr–Au (2.91 Å) and 3.6 Hf–Pt (2.77 Å) bonds per nm², for the two new faces together.", "The slab's two sides differ, so its energy and stress are their means, and any pair of numbers is in the order of the terminations.", "The slab is bare and stoichiometric. A learned potential (PET-OMat) chose its cut and starting positions, from which r²SCAN relaxed it, with its middle held. A reconstruction may have been missed, and no other thickness was tried.", "The values leave out spin–orbit coupling."], "structure": {"cell": {"a": 4.102, "b": 11.735, "c": 6.722}, "sites": [["Hf", "4d", 0, 0.2062, 0], ["Zr", "2a", 0, 0, 0.3793], ["Pt", "2a", 0, 0, 0.7984], ["Au", "4e", 0.5, 0.1686, 0.2924], ["Al", "2b", 0.5, 0, 0.0384], ["Al", "4e", 0.5, 0.1211, 0.6711]], "relaxed_in": "r²SCAN", "starting_structure": "a calculated one from the Open Quantum Materials Database", "slab": {"atoms": 27, "thickness_A": 17.6, "surface_cell": {"a": 4.1, "b": 6.72, "gamma": 90.0}}}, "values": {"mean_surface_energy_J_per_m2": 2.03, "work_function_eV": [4.45, 4.06], "mean_tensile_surface_stress_averaged_over_directions_N_per_m": 1.5, "outer_atoms_move_out_from_slab_middle_A": [{"Au": -0.12}, {"Al": -0.25}]}, "ground_state": {"method": "r²SCAN", "program": "dft", "energy_above_hull_meV_per_atom": 0, "magnetic_order": "none"}, "notes_on_the_results": {"notes": ["Another cut of this face gives 2.08 J/m², as the mean of its two sides.", "Another cut of this face gives 2.11 J/m²."]}, "run_times": {"this_property": ["The learned potential PET-OMat, first guess at the structure, which DFT may not use (9 atoms): 10 s on 4 vCPUs (AMD EPYC).", "The learned potential PET-OMat, screening and relaxations of candidate slabs, 3 runs (at most 112 atoms): from 56 s (1 face) to 3.7 min (12 faces) on 16 vCPUs (AMD EPYC), summing to 6.0 min.", "r²SCAN relaxation in a fixed cell, 6 runs (cell with vacuum): from 40 s to 1.7 min (both of those: 27 atoms, 54 k-points, 5 steps) on 16 vCPUs, summing to 6.9 min.", "r²SCAN single point, 10 runs: from 22 s (9 atoms, 1,225 k-points) to 2.6 min (54 atoms, 70 k-points, cell with vacuum) on 16 vCPUs, summing to 11 min.", "Together these used 6.4 vCPU-hours.", "These runs were for 6 cuts of its faces together."]}}